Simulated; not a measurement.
{"formula": "CaMg2Sb2", "space_group": "P-3m1", "property": "surface energy and band edges", "of": {"face": "(1 0 -1 2)", "termination": "Sb, with Mg at 0.24 Å beneath it as cut"}, "method": {"name": "r²SCAN+rVV10 on a slab, with HSE06 for the band edges that are marked so", "program": "dft", "known_error": "In our tests on ten faces, ionisation energies were on average 0.4 eV off in HSE06 and 0.8 in r²SCAN, and up to 1.1 and 1.7 too low (MgO), and seven faces' affinities 0.3 and 0.4 eV off on average, and up to 0.9 and 1.2; the surface energy is untested."}, "notes": ["The cut breaks 7.8 Mg–Sb (2.84 to 2.90 Å) and 3.9 Ca–Sb (3.26 Å) bonds per nm², besides 7.8 Ca–Mg (3.86 Å) and 3.9 Mg–Mg (3.33 Å) contacts, for the two new faces together.", "The slab is bare and stoichiometric. A learned potential (PET-OMat) chose its cut and starting positions, from which r²SCAN+rVV10 relaxed it, with its middle held. A reconstruction may have been missed.", "The remaining notes are on the crystal's structure and ground state.", "Without spin–orbit coupling, a narrow gap in r²SCAN+rVV10 of a compound of Sb, Te, Hg or Tl can be too wide as well as too narrow.", "With spin–orbit coupling a gap in r²SCAN+rVV10 is usually too narrow, so it needn't be nearer the real one than the gap without."], "structure": {"cell": {"a": 4.647, "c": 7.523}, "sites": [["Ca", "1a", 0, 0, 0], ["Mg", "2d", "1/3", "2/3", 0.3687], ["Sb", "2d", "1/3", "2/3", 0.7548]], "relaxed_in": "r²SCAN+rVV10", "starting_structure": "a measured one from the Crystallography Open Database", "slab": {"atoms": 40, "thickness_A": 22.0, "surface_cell": {"a": 4.65, "b": 11.02, "gamma": 90.0}}}, "values": {"surface_energy_J_per_m2": 0.76, "ionisation_energy_eV": 4.46, "electron_affinity_eV": 3.32, "ionisation_energy_hse06_eV": 4.53, "electron_affinity_hse06_eV": 3.21, "gap_at_face_eV": 1.14, "tensile_surface_stress_averaged_over_directions_N_per_m": 0.1, "outer_atoms_move_out_from_slab_middle_A": {"Sb": 0.05}}, "ground_state": {"method": "r²SCAN+rVV10", "program": "dft", "energy_above_hull_meV_per_atom": 0, "magnetic_order": "none"}, "notes_on_the_results": {"notes": ["The values leave out spin–orbit coupling, which takes the crystal's gap from 1.14 to 0.97 eV, and can move both band edges.", "Another cut of this face gives 0.74 J/m²."]}, "run_times": {"this_property": ["The learned potential PET-OMat, first guess at the structure, which DFT may not use (5 atoms): 7 s on 4 vCPUs (AMD EPYC).", "The learned potential PET-OMat, screening and relaxations of candidate slabs, 3 runs (at most 128 atoms): from 14 s (1 face) to 3.0 min (12 faces) on 16 vCPUs, summing to 4.1 min.", "r²SCAN+rVV10 relaxation in a fixed cell, 7 runs (cell with vacuum): from 6 s (15 atoms, 16 k-points, 2 steps) to 77 s (80 atoms, 4 k-points, 4 steps) on 16 vCPUs (AMD EPYC), summing to 4.3 min.", "r²SCAN+rVV10 relaxation in a fixed cell (10 atoms, 16 k-points, cell with vacuum, 4 steps): 7 s on 4 vCPUs (AMD EPYC).", "r²SCAN+rVV10 single point, 7 runs (cell with vacuum): from 13 s (20 atoms, 15 k-points) to 48 s (80 atoms, 6 k-points) on 16 vCPUs (AMD EPYC), summing to 3.2 min.", "r²SCAN+rVV10 single point, 9 runs: from 4 s (5 atoms, 100 k-points) to 35 s (30 atoms, 6 k-points, cell with vacuum) on 4 vCPUs (AMD EPYC), summing to 95 s.", "r²SCAN+rVV10 single point with band energies, 4 runs (cell with vacuum): from 9 s (15 atoms, 25 k-points, bands at 12 k-points) to 2.0 min (80 atoms, 6 k-points, bands at 12 k-points) on 16 vCPUs (AMD EPYC), summing to 3.9 min.", "r²SCAN+rVV10 single point with band energies, 2 runs (5 atoms, bands at 1 k-point): 3 s (75 k-points) and 4 s (144 k-points) on 4 vCPUs (AMD EPYC).", "HSE06 single point with band energies (5 atoms, 144 k-points, bands at 1 k-point): 21 s on 16 vCPUs (AMD EPYC).", "HSE06 single point, 3 runs (cell with vacuum): from 26 s (10 atoms, 9 k-points) to 17 min (30 atoms, 6 k-points) on 16 vCPUs (AMD EPYC), summing to 22 min.", "HSE06 single point (60 atoms, 4 k-points, cell with vacuum): 2.8 h on 32 vCPUs (AMD EPYC).", "Together these used 100 vCPU-hours.", "These runs were for 4 cuts of its faces together."]}}